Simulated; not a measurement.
{"formula": "GaTa4Se8", "space_group": "F-43m", "property": "vacancy", "of": {"defect": "Se vacancy", "charge": 0}, "method": {"name": "r²SCAN supercell, relaxed in a fixed cell", "program": "dft", "known_error": "In 25 pure metals the vacancy's energy was 0.3 eV from the measured one on average and up to 1.1 eV off; no alloy or metallic compound was checked, and of magnetic compounds only two oxides, whose O vacancies were 0.3 and 0.9 eV too high."}, "notes": ["An element's sites are numbered in the order in which the structure lists them.", "The values leave out spin–orbit coupling."], "values": {"formation_energy_with_its_atom_put_in_its_element_eV": null, "element_as": null, "change_of_net_moment_muB": null}, "structure": {"cell": {"a": 10.442}, "sites": [["Ga", "4a", 0, 0, 0], ["Ta", "16e", 0.3979, 0.3979, 0.3979], ["Se", "16e", 0.1348, 0.1348, 0.1348], ["Se", "16e", 0.6352, 0.6352, 0.6352]], "relaxed_in": "r²SCAN", "starting_structure": "a measured one from the Crystallography Open Database"}, "ground_state": {"method": "r²SCAN", "program": "dft", "energy_above_hull_meV_per_atom": 2, "magnetic_order": "none"}, "notes_on_the_results": {"notes": ["Its energy isn't settled. The crystal itself has a lower form, into which the defect lets it relax. With the atom put back, the supercell of 52 atoms relaxes to 6 meV per atom under the crystal, or 0.29 eV in all. There Se has moved furthest, by 0.17 Å, and to within 0.1 Å the space group is R3m. In a metal, so small a gain may come from the sampling of k-points. In a supercell of 52 atoms that repeats every 10.4 Å, the calculation gave 2.99 eV for the vacancy on Se1, against trigonal Se (space group P3_121). The vacancy is set against the supercell relaxed without it, which lies 0.29 eV under the undistorted crystal. The cell's net moment changed by 1.91 μB. A lone vacancy's energy in this crystal may be very different, so nothing here counts as a value. A learned potential (PET-OMat) gave DFT its first guess.", "The remaining notes are on the crystal's structure and ground state.", "The ground state's Fermi level lies about 0.3 eV above a gap of about 0.4 eV, with 1 electron between them for every 13 atoms."]}, "run_times": {"this_property": ["The learned potential PET-OMat, relaxations of a supercell with a vacancy (51 atoms, 2 defect positions): 25 s on 16 vCPUs (AMD EPYC).", "r²SCAN relaxation in a fixed cell, 8 runs (3×3×3 k-mesh): from 62 s (51 atoms, 7 steps) to 4.5 min (51 atoms, spin-polarised, 5 steps) on 16 vCPUs (Intel Xeon), summing to 16 min.", "r²SCAN single point, 19 runs: from 48 s to 5.3 min (both of those: 51 atoms, 3×3×3 k-mesh, spin-polarised) on 16 vCPUs (Intel Xeon), summing to 49 min.", "r²SCAN single point, 2 runs (13 atoms): 11 s (108 k-points) and 26 s (8×8×8 k-mesh) on 4 vCPUs (Intel Xeon).", "Together these used 18 vCPU-hours.", "Its runs, timed or not, include those on the perfect crystal, but not any shared ones behind its element's energy."]}}